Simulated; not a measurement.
{"property": "how strain changes a hop's barrier", "host": "rutile SnO2", "formula": "SnO2", "defect": "W on a site of Sn paired with a vacancy of Sn", "symbol": "W_Sn–v_Sn", "method": "Plane-wave PAW DFT, in a supercell of 120 sites with one k-point away from Γ, Gaussian smearing of 0.01 eV and no symmetry, at 0 K and without vibrations, dispersion or spin–orbit coupling. The starts are the lowest form and the highest saddle of the lowest path for long-range travel that a search with elastic bands had found in r²SCAN, without strain and with an older build. That path keeps the vacancy within 4.7 Å of the guest. r²SCAN relaxed the atoms to 0.005 eV/Å without strain, and to 0.01 at each strain of the series. The saddle, to twice those forces, came from a minimum-mode search that tested its curvature and order once but not its ends, and was mostly followed by relaxations across that mode and our own Newton steps along it. HSE06 and PBEsol each moved the atoms again, without strain. Each method has its own lattice and elastic constants, and its cutoff's middle is 570 eV in r²SCAN, 510 eV in HSE06 and 510 eV in PBEsol. Each relaxed cell was searched for lower electronic states. A strained one starts from the unstrained structure and magnetic order, so another form may come lower under strain. Dipoles come from the stress less the perfect supercell's, averaged over the defect's own symmetry. Charged formation energies have Kumagai and Oba's correction, with r²SCAN's static permittivity and its slope in the strain. Their dipoles take the band edge's own slope, in place of the program's estimated offset. A barrier is a plain difference of energies.", "known_error": "This kind missed its check against measurements. The main methods missed five measured migration volumes, all small, by 93% of their mean size on average. Only one was in a host with a gap, germanium, where r²SCAN has the right sign but over twice the size. No saddle's anisotropy was checked. A migration volume can depend on the supercell's size, mostly in oxides and Ge. In r²SCAN a larger supercell changed 13 of 77 migration volumes by over 10% and 0.5 Å³, with a median of 19% among those. Ten of them were among the 32 in oxides, and two among the five in Ge.", "definitions": "Strain and stress are positive in tension. The conventional cell's a lies along x and its b in the plane of x and y, and tensors are listed as xx, yy, zz, yz, xz and xy. The elastic dipole is minus the formation energy's slope in the strain, with the atoms' chemical potentials fixed. The relaxation volume is that energy's slope in the pressure, where 1 Å³ is 6.24 meV/GPa. It's the crystal's change of volume at a fixed number of sites. An atom's listed neighbours are only its nearest, and may leave out bonds that are over about a tenth longer. So these volumes and the series leave out the new site that a vacancy's atom may take elsewhere, which its formation volume and enthalpy would include. A charged defect's values depend on where its electrons go, and have the Fermi level tied to the valence band's top unless they name the conduction band. Where a strain splits either edge, dipoles and slopes take its mean. The barrier is the saddle's energy over the lowest form's, which needn't lie beside it, and leaves out the defect's formation. The migration dipole is the saddle's less the mean over the lowest form's orientations, and a positive migration volume means that pressure raises the barrier. Under biaxial strain the crystal is a film on the named plane with a free face, and under uniaxial stress a bar along the named direction with free sides, both by linear elasticity. Slopes are for the printed orientation under each equivalent plane or direction. The series takes at each sign the one that lowers the energy most, as if the defect could turn, and does so for the form and the saddle separately, so it gives the easiest copy of this hop, which needn't be enough for long-range travel. The barrier's slopes hold only while a strain splits the lowest form's orientations by less than kT.", "notes": ["This charge needn't be the stable one at a given Fermi level.", "Without strain, one such path runs only along one line, or any equivalent one, and the search found none as low that spreads further."], "host_crystal": {"space_group": "P4_2/mnm", "a_b_c_Å": {"r²SCAN": [4.76, 4.76, 3.201], "HSE06": [4.755, 4.755, 3.188], "PBEsol": [4.769, 4.769, 3.212]}, "volume_per_atom_Å3": {"r²SCAN": 12.08, "HSE06": 12.01, "PBEsol": 12.18}, "bulk_modulus_GPa": {"r²SCAN": 203, "HSE06": 206, "PBEsol": 187}, "elastic_constants_in_r²SCAN_GPa": {"C11": 255, "C12": 174, "C13": 152, "C33": 437, "C44": 100, "C66": 205}, "band_gap_eV": {"r²SCAN": 1.78, "HSE06": 2.94, "PBEsol": 0.92}, "gap_under_pressure_meV_per_GPa": {"r²SCAN": 53.5, "HSE06": 55.0, "PBEsol": 53.6}}, "lowest_form": {"charge": -2, "net_spin_μB": 0, "structure_in_r²SCAN": {"point_group_within_0.1_Å": "mm2", "in_words": "One W has 2 O at 1.77 Å and 4 O at 1.98 to 2.07 Å, and lies on a site of Sn, which in the perfect crystal has 6 neighbours at a mean 2.06 Å. A site of Sn, which in the perfect crystal has 6 neighbours at a mean 2.06 Å, is empty, with 4 O at 2.10 to 2.20 Å and 2 O at 2.37 Å from its middle. The host's other largest moves are O by 0.35 Å and O by 0.35 Å.", "nearest_atoms_Å": ["W 0.00 0.00 -1.54", "O -0.96 0.96 -0.40", "O 0.96 -0.96 -0.40", "O -1.40 -1.39 -1.68", "O 1.40 1.39 -1.68", "O 0.89 -0.89 -3.19", "O -0.89 0.89 -3.19", "O 1.49 1.49 1.50", "O -1.49 -1.49 1.50", "O 0.97 -0.99 3.25", "O -0.97 0.99 3.25"]}, "Bader_charges_and_volumes_in_r²SCAN": "W +3.14 e and 8.9 Å³; the perfect host's O -1.31 e and 13.2 Å³; the perfect host's Sn +2.63 e and 9.9 Å³", "elastic_dipole_eV": {"r²SCAN": [5.4, 5.4, -1.3, 0.0, 0.0, -2.3], "HSE06": [6.2, 6.2, -0.3, 0.0, 0.0, -2.1], "PBEsol": [4.6, 4.6, -1.7, 0.0, 0.0, -1.9]}, "relaxation_volume_Å3": {"r²SCAN": 3.3, "HSE06": 4.0, "PBEsol": 3.1}, "relaxation_volume_with_the_Fermi_level_at_the_conduction_band_Å3": {"r²SCAN": -13.8, "HSE06": -13.6, "PBEsol": -14.1}}, "saddle": {"charge": -2, "net_spin_μB": 0, "structure_in_r²SCAN": {"point_group_within_0.1_Å": "1", "in_words": "One W has 6 O at 1.77 to 2.04 Å, and lies 0.21 Å from a site of Sn, which in the perfect crystal has 6 neighbours at a mean 2.06 Å. One O has 1 W at 1.81 Å and 1 Sn at 1.88 Å, and lies 0.62 Å from a site of O, which in the perfect crystal has 3 neighbours at a mean 2.06 Å. One Sn lies between the sites, with 2 O at 1.88 to 1.93 Å and 1 O at 2.08 Å. A site of Sn, which in the perfect crystal has 6 neighbours at a mean 2.06 Å, is empty, with 4 O at 2.02 to 2.15 Å and 2 O at 2.39 to 2.53 Å from its middle. A site of Sn, which in the perfect crystal has 6 neighbours at a mean 2.06 Å, is empty, with 4 O at 1.92 to 2.13 Å and 2 O at 2.32 to 2.34 Å from its middle. The host's other largest moves are O by 0.48 Å, O by 0.44 Å, O by 0.34 Å and O by 0.32 Å.", "nearest_atoms_Å": ["O -0.14 -0.40 -0.52", "Sn -0.34 1.00 0.71", "W 1.03 -1.10 -1.71", "O 1.98 -1.96 -0.49", "O -0.35 2.19 -1.41", "O -0.54 2.60 1.77", "O 1.87 -1.89 -3.28", "O -0.37 -2.49 -1.75", "O 2.27 0.43 -1.68", "O -2.19 0.54 1.56", "O 2.03 0.73 1.38", "O 0.08 -0.14 -3.23", "O 1.91 -1.86 3.17", "O -0.58 -2.43 1.50", "O -2.91 2.99 -0.02", "O -2.46 0.49 -1.67", "O -0.06 0.20 3.09"]}, "Bader_charges_and_volumes_in_r²SCAN": "W +3.17 e and 8.6 Å³; O -1.11 e and 12.2 Å³; Sn +2.52 e and 11.9 Å³", "elastic_dipole_eV": {"r²SCAN": [1.0, 14.4, -3.1, 12.6, -5.5, -8.3], "HSE06": [7.6, 15.6, -0.5, 12.2, -7.0, -7.9], "PBEsol": [-0.1, 12.5, -3.9, 11.6, -4.6, -8.1]}, "relaxation_volume_Å3": {"r²SCAN": 4.5, "HSE06": 7.4, "PBEsol": 3.9}, "relaxation_volume_with_the_Fermi_level_at_the_conduction_band_Å3": {"r²SCAN": -12.6, "HSE06": -10.2, "PBEsol": -13.3}}, "hop": {"largest_moves_between_its_ends": "Sn by (1.6, -1.6, 1.6) Å", "barrier_eV": {"r²SCAN": 3.99, "HSE06": 4.06, "PBEsol": 3.65}, "migration_dipole_eV": {"r²SCAN": [-4.3, 9.0, -1.7, 12.6, -5.5, -8.3], "HSE06": [1.4, 9.4, -0.1, 12.2, -7.0, -7.9], "PBEsol": [-4.6, 8.0, -2.2, 11.6, -4.6, -8.1]}, "migration_volume_Å3": {"r²SCAN": 1.3, "HSE06": 3.5, "PBEsol": 0.9}, "slopes_of_the_barrier": {"meV_per_%_of_biaxial_strain": {"(0 0 1)": {"r²SCAN": -59, "HSE06": -109, "PBEsol": -49}}, "meV_per_%_of_strain_under_uniaxial_stress": {"[1 0 0]": {"r²SCAN": 95, "HSE06": 41, "PBEsol": 92}, "[0 1 0]": {"r²SCAN": -118, "HSE06": -86, "PBEsol": -111}}}, "classical_rates_with_an_assumed_prefactor_of_1e13_per_s": {"at_400_°C": {"log10_of_hops_per_s": {"r²SCAN": -16.9, "HSE06": -17.4, "PBEsol": -14.3}, "factor_at_1_GPa_of_pressure": {"r²SCAN": 0.87, "HSE06": 0.69, "PBEsol": 0.91}, "range_of_the_methods_in_decades": 3.1}}}, "agreement_of_the_methods": "Each of the defect's volumes and slopes has 3 methods. Of the 8 that aren't close to zero, they agree on every sign, and their range is a median 37% of the largest size.", "series_in_r²SCAN": {"hydrostatic_pressure": {"volume_change_%": [-1.5, 0.0, 1.5], "pressure_GPa": [3.18, 0.0, -2.92], "lowest_form": {"mean_distance_from_W_to_its_4_nearest_O_Å": [1.869, 1.876, 1.883], "mean_distance_from_an_empty_site_of_Sn_to_its_neighbours_Å": [2.197, 2.225, 2.254]}, "saddle": {"mean_distance_from_W_to_its_5_nearest_O_Å": [1.89, 1.895, 1.899], "mean_distance_from_an_empty_site_of_Sn_to_its_neighbours_less_any_that_has_left_its_site_Å": [2.153, 2.175, 2.2]}, "barrier_eV": [4.005, 3.993, 3.953]}, "biaxial_strain_on_(0 0 1)": {"strain_%": [-2.0, -1.0, 0.0, 1.0, 2.0], "stress_GPa": [-6.9, -3.34, 0.0, 3.11, 6.0], "volume_change_per_unit_strain": 1.31, "lowest_form": {"mean_distance_from_W_to_its_4_nearest_O_Å": [1.859, 1.868, 1.876, 1.885, 1.894], "mean_distance_from_an_empty_site_of_Sn_to_its_neighbours_Å": [2.188, 2.207, 2.225, 2.243, 2.258]}, "saddle": {"mean_distance_from_W_to_its_5_nearest_O_Å": [1.885, 1.89, 1.895, 1.9, 1.906], "mean_distance_from_an_empty_site_of_Sn_to_its_neighbours_less_any_that_has_left_its_site_Å": [2.15, 2.162, 2.175, 2.191, 2.206]}, "barrier_eV": [4.008, 4.026, 3.993, 3.905, 3.77]}, "uniaxial_stress_along_[1 0 0]_unless_another_is_named": {"strain_%": [-1.0, 0.0, 1.0], "stress_GPa": [-1.27, 0.0, 1.29], "volume_change_per_unit_strain": 0.26, "lowest_form": {"mean_distance_from_W_to_its_4_nearest_O_Å": [1.874, 1.876, 1.878], "mean_distance_from_an_empty_site_of_Sn_to_its_neighbours_Å": [2.222, 2.225, 2.229]}, "saddle": {"direction": ["[1 0 0]", null, "[0 1 0]"], "mean_distance_from_W_to_its_5_nearest_O_Å": [1.895, 1.895, 1.897], "mean_distance_from_an_empty_site_of_Sn_to_its_neighbours_less_any_that_has_left_its_site_Å": [2.174, 2.175, 2.179]}, "barrier_eV": [3.89, 3.993, 3.871]}}, "run_times": ["r²SCAN relaxation and search for lower states of the perfect supercell, in the DFT code (120 atoms): 69 s on 8 vCPUs (AMD EPYC).", "r²SCAN relaxation and search for lower states, in the DFT code (119 atoms): 583 s on 8 vCPUs (Intel Xeon).", "r²SCAN relaxations and searches for lower states under strain of the perfect supercell, in the DFT code, 4 runs (120 atoms): 148 to 257 s each on 8 vCPUs (AMD EPYC, Intel Xeon).", "r²SCAN relaxations and searches for lower states under strain, in the DFT code (119 atoms): 5,143 s on 8 vCPUs (Intel Xeon).", "r²SCAN saddle search and search for lower states, in the DFT code (119 atoms): 1,176 s on 8 vCPUs (Intel Xeon).", "r²SCAN saddle searches and searches for lower states under strain, in the DFT code (119 atoms): 3,404 s on 8 vCPUs (Intel Xeon).", "HSE06 relaxation and search for lower states of the perfect supercell, in the DFT code (120 atoms): 27 s on one H200.", "HSE06 relaxation and search for lower states, in the DFT code (119 atoms): 43 s on one H100.", "HSE06 saddle search and search for lower states, in the DFT code (119 atoms): 29 s on one H100.", "PBEsol relaxation and search for lower states of the perfect supercell, in the DFT code (120 atoms): 44 s on 8 vCPUs (AMD EPYC).", "PBEsol relaxation and search for lower states, in the DFT code (119 atoms): 403 s on 8 vCPUs (Intel Xeon).", "PBEsol saddle search and search for lower states, in the DFT code (119 atoms): 221 s on 8 vCPUs (AMD EPYC)."]}